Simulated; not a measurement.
{"formula": "LuPd", "space_group": "Pm-3m", "property": "the formation energy and the cohesive energy", "method": {"name": "the RPA on formation and cohesion, starting from the crystal as relaxed in r²SCAN", "program": "VASP 6.6.1", "as_run": ["VASP calculated the energy by the RPA, with exact exchange, on r²SCAN's orbitals, for the structure that r²SCAN relaxed, and moved no atom."], "by_quantity": ["formation energy, cohesive energy: RPA"], "in_general": "Exact exchange plus correlation in the random-phase approximation (RPA), on r²SCAN's orbitals, for the relaxed crystal, its elements and most free atoms, without vibrations. It takes metals and magnets. In our tests it missed 41 measured formation enthalpies by 0.05 eV per atom on average, and r²SCAN by 0.07. Twelve light insulators' cohesive energies were 0.1 to 0.4 eV per atom below the measurements in Goldzak et al. (2022). VASP gives the exchange and correlation energies. In a second check, our DFT code repeats them for the crystal and most elements, but no free atom. Our own scripts combine and extrapolate runs with several cutoffs, k-meshes, boxes and frozen cores.", "caveats": ["The error is judged from the changes with the k-mesh and from tests against a second program. The cohesive energy's error also has an allowance for the free atoms, which is largest, and partly a guess, for an open d shell. Both errors leave out the RPA's own error.", "The RPA's orbitals, r²SCAN's and not PBEsol's, were chosen here partly because they matched measured energies and volumes slightly better, in tests that may have included this crystal."]}, "notes": ["VASP calculated the energy by the RPA, with exact exchange, on r²SCAN's orbitals, for the structure that r²SCAN relaxed, and moved no atom.", "The error is judged from the changes with the k-mesh and from tests against a second program. The cohesive energy's error also has an allowance for the free atoms, which is largest, and partly a guess, for an open d shell. Both errors leave out the RPA's own error. The calculations went as far as 216 k-points for LuPd."], "caution": "Some of these results are doubtful; see the notes after them.", "values": {"formation_energy_by_the_RPA_in_eV_per_atom": -0.93, "cohesive_energy_by_the_RPA_in_eV_per_atom": 4.75}, "structure": {"cell": {"a": 3.416}, "sites": [["Lu", "1a", 0, 0, 0], ["Pd", "1b", 0.5, 0.5, 0.5]], "relaxed_in": "r²SCAN", "starting_structure": "a measured one from the Crystallography Open Database"}, "notes_on_the_results": {"notes": ["Formation energy by the RPA: −0.93 ± 0.21 eV per atom, from hcp Lu (space group P6_3/mmc) and fcc Pd (space group Fm-3m), whose energies were found beforehand. VASP has no atomic dataset made for the empty states of Lu, and the error has a rough allowance for that. In our tests VASP's RPA bound LuS 0.27 eV per atom more weakly than is measured, where r²SCAN missed by 0.09, and it bound LuN and LuH₂ 0.13 and 0.08 more weakly than our DFT code's did. Solid Lu and Pd are as r²SCAN+rVV10 relaxed them.", "r²SCAN itself gives a formation energy of −0.941 eV per atom. From the RPA's forms of the elements, without the false moments that it gives metallic Lu and Pd, it would give about −0.96.", "Cohesive energy by the RPA: 4.75 ± 0.25 eV per atom, from free atoms, without zero-point motion. For comparison, it gives 4.1 ± 0.5 for hcp Lu and 3.57 for fcc Pd, in eV per atom.", "r²SCAN itself gives a cohesive energy of 5.16 eV per atom. All of these leave out spin–orbit coupling, which lowers a free atom of Lu, whose shell is open. That alone would make a measured cohesive energy lower."], "on_the_method": {"caveats": ["VASP has no atomic dataset made for the empty states of Lu, and the error has a rough allowance for that. In our tests VASP's RPA bound LuS 0.27 eV per atom more weakly than is measured, where r²SCAN missed by 0.09, and it bound LuN and LuH₂ 0.13 and 0.08 more weakly than our DFT code's did."], "uncertainty_of_the_calculation": {"formation energy": "0.21 eV per atom", "cohesive energy": "0.25 eV per atom"}}}, "run_times": {"this_calculation": ["Choice of k-meshes: 1 s on 4 vCPUs (AMD EPYC).", "VASP, r²SCAN ground state (2 atoms, 18×18×18 k-mesh): 47 s on 16 vCPUs (AMD EPYC).", "VASP, RPA@r²SCAN total energy with its ground state (2 atoms, 4×4×4 k-mesh, 540 eV cutoff, all bands, 360 eV response cutoff): 12 min on 32 vCPUs (Intel Xeon).", "VASP, RPA@r²SCAN total energy at reduced cutoffs with its ground state, 3 runs (2 atoms, 400 eV cutoff, bands to 190 eV, 130 eV response cutoff): from 98 s (4×4×4 k-mesh) to 5.2 min (6×6×6 k-mesh) on 16 vCPUs, summing to 10 min.", "Together these used 9.4 vCPU-hours."]}}